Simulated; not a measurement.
{"formula": "BaAu2Al3", "space_group": "Cmcm", "property": "optical response and colour of a metal", "method": {"name": "r²SCAN", "program": "dft", "known_error": "In our tests on 21 metals, its reflectance near 633 nm missed the measured one by 4 percentage points in the median, but by 19 to 28 in copper, TiN and AuAl₂, and in an earlier test by 38 in VN."}, "notes": ["The spectrum is that of independent particles, without local fields or spin–orbit coupling. The free electrons' damping isn't calculated, but taken as 0.1 eV. The transitions between bands are smeared by 0.1 eV, and their lifetimes, which would smooth peaks and dips, are left out.", "A reflectance is a flat surface's at normal incidence, and the colour is that of its mirror reflection in daylight. They and ε are means over polarisations. The film is free-standing and has that mean ε, and the sunlight is AM1.5G. The sphere is far smaller than the wavelength, and a value for a range is a mean over photon energy. The dip is the lowest clear local minimum from 390 to 750 nm, and its place is only rough.", "r²SCAN puts the filled d bands of Au too high, so any transitions from them begin too low, in a true metal by some tenths of an eV.", "The lowest plasmon is taken as the first energy at which ε₁ rises through zero with an ε₂ under 2, or under 5 if that zero is sharp. The strongest peak of energy loss can lie far higher. Over 8 eV ε₁ often grazes zero, so the plasmon can be many eV wide, and another zero could have counted. Its energy hasn't been tested against measurement."], "values": {"unscreened_plasma_energy_of_free_electrons_eV": 3.03, "least_unscreened_plasma_energy_over_polarisations_eV": 2.26, "polarisation_of_plasmon_and_onset": "along b", "lowest_plasmon_eV": 11.65, "interband_onset_eV": null, "reflectance_percent": {"450 nm": 59, "550 nm": 60, "633 nm": 61, "650 nm": 61}, "permittivity_at_633_nm": {"ε1": -1.8, "ε2": 29}, "dip_in_reflectance": {"wavelength_nm": 400, "reflectance_percent": 55}, "interband_ε2": {"0.5 eV": 38, "0.75 eV": 22, "1 eV": 27, "1.25 eV": 33, "1.5 eV": 34, "2 eV": 28, "3 eV": 14, "5 eV": 4.8}, "plasmonic_quality_−ε1/ε2_at_633_nm": 0.06, "colour_CIELAB": {"L*": 82, "a*": -1, "b*": 1, "C*": 2}, "sunlight_absorbed_by_an_opaque_piece_percent": 41, "daylight_through_a_10_nm_film_percent": 17, "width_of_hyperbolic_range_eV": 0.0, "absorption_of_a_small_sphere_in_water_um2_per_um3": {"400 to 700 nm": 13, "700 to 1350 nm": 3.5}, "mean_interband_ε2_from_800_to_2500_nm": 30}, "structure": {"cell": {"a": 10.957, "b": 8.372, "c": 5.621}, "sites": [["Ba", "4c", 0, 0.1569, 0.25], ["Au", "8e", 0.2982, 0, 0], ["Al", "4c", 0, 0.5807, 0.25], ["Al", "8g", 0.1933, 0.7758, 0.25]], "relaxed_in": "r²SCAN", "starting_structure": "a calculated one from the Alexandria database"}, "ground_state": {"method": "r²SCAN", "program": "dft", "energy_above_hull_meV_per_atom": 86, "magnetic_order": "none"}, "notes_on_the_results": {"notes": ["The free electrons' plasma energy is 3.03 eV (2.3 along a, 3.4 along b and 3.3 along c). The plasmon is given for light polarised along b, where the crystal conducts best. That polarisation's ε₁ first rises through zero at 0.70 eV, but with an ε₂ of 22 that is too damped to count as a plasmon. The lowest zero that is sharp, or has little loss, is the plasmon at 11.65 eV.", "Up to 8 eV, the mean ε₂ of the transitions between bands has a local peak of 35 at 1.4 eV. For light polarised along b, the ε₂ of the transitions between bands is already over 1 at 0.3 eV, the lowest energy that is looked at, so no onset is given. A clear window, in which it stays under 1 just above the plasmon, is looked for only where the plasmon lies under 5 eV.", "At 633 nm, by axis, ε is −6.2 + 29i along a, 5.0 + 27i along b and −4.2 + 31i along c. Depending on the polarisation, it reflects 64% along a, 56% along b and 63% along c, a contrast of 8 points.", "The absorption of a small sphere of it in water has no strong, clear peak between 0.5 and 5 eV, but rises to 109 μm² per μm³ by 5 eV. The sphere's plasmon needs ε₁ near −3.5 and a small ε₂.", "From 1.81 eV to 2.30 eV, ε₁ is negative for one polarisation and positive for another, and that is the widest of several such stretches. But to count as hyperbolic it has to be larger in size than ε₂ in both, and no such range is 0.05 eV wide. Within that stretch it comes nearest at 1.95 eV, where ε is −5.9 + 30i along a, 5.2 + 27i along b and −4.1 + 32i along c."]}, "run_times": {"this_property": ["r²SCAN single point with independent-particle optics (12 atoms, 240 k-points, 120-point k-mesh for the optics, 142 bands, k·p interpolation between the k-points): 2.1 min on 4 vCPUs (Intel Xeon)."]}}